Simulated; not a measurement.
{"formula": "SrCuZrS3", "space_group": "Cmcm", "property": "plasma frequency and Fermi velocity", "method": {"name": "r²SCAN", "program": "The DFT code and BoltzTraP2 26.3.1", "known_error": "In our tests on 28 metals, its plasma frequencies missed the measured ones by 13% in the median and were mostly too high, most of all in the magnets Fe and FeSn, at 1.7 and 2.6 times the measured."}, "notes": ["BoltzTraP2 interpolated the bands from 396 irreducible k-points. The sums over the Fermi surface are at 300 K, without spin–orbit coupling. The plasma frequency is Drude's, unscreened. All electrons are taken to have one mean free path λ, which isn't calculated. Correlations that make electrons heavier are left out.", "These are the figures of the magnetic order that is given, and can change much with that order."], "caution": "The crystal's structure or ground state is in some doubt; see the notes after the results.", "values": {"plasma_frequency_eV": 2.14, "rms_fermi_velocity_1e5_m_per_s": 3.18, "resistivity_times_mean_free_path_1e-16_ohm_m2": 39.5, "lowest_plasma_frequency_eV": 0.56, "highest_plasma_frequency_eV": 3.41, "resistivity_times_mean_free_path_along_best_axis_1e-16_ohm_m2": 17.0, "resistivity_times_mean_free_path_along_worst_axis_1e-16_ohm_m2": 510, "spin_polarisation_of_current_percent": 4}, "structure": {"cell": {"a": 3.787, "b": 13.066, "c": 9.789}, "sites": [["Sr", "4c", 0, 0.2462, 0.25], ["Cu", "4c", 0, 0.5277, 0.25], ["Zr", "4a", 0, 0, 0], ["S", "4c", 0, 0.9242, 0.25], ["S", "8f", 0, 0.3667, 0.5625]], "relaxed_in": "r²SCAN", "starting_structure": "a calculated one from the Alexandria database"}, "ground_state": {"method": "r²SCAN", "program": "dft", "energy_above_hull_meV_per_atom": 105, "magnetic_order": "ferromagnetic", "kind_of_order_is_decided_in_this_method": false}, "notes_on_the_results": {"notes": ["The plasma frequency is 3.41 eV along a, 1.37 along c and 0.56 along b, with a root mean square of 2.14.", "The resistivity times λ is 17.0 × 10⁻¹⁶ Ω m² along a, 65.5 along c and 510 along b, with a harmonic mean of 39.5.", "The mean plasma frequency is 1.55 eV for the majority spin and 1.48 eV for the minority spin, which add in squares. In these sums the two spins have 0.29 and 0.06 states per eV and atom, with root-mean-square velocities of 2.52 and 5.28 × 10⁵ m/s. With one relaxation time, the current's spin polarisation is 4%, in favour of the majority spin.", "The remaining notes are on the crystal's structure and ground state.", "The magnetic order is undecided, since the lowest states are too close to rank with confidence. DFT often gives a metal weak moments that the real one lacks, so this one's may not be real."]}, "run_times": {"this_property": ["r²SCAN single point with band energies, 5 runs (12 atoms, 640 k-points, spin-polarised): from 51 s (bands at 396 k-points) to 1.7 min (bands at 168 k-points) on 16 vCPUs (Intel Xeon), summing to 5.9 min.", "BoltzTraP2, band interpolation and Boltzmann transport, 3 runs (12 atoms, 7 bands): from 4 s (66 irreducible k-points) to 6 s (396 irreducible k-points) on 4 vCPUs (AMD EPYC), summing to 14 s.", "Together these used 95 vCPU-minutes."]}}